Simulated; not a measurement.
{"formula": "Mn2AuBr8", "space_group": "C2/m", "property": "electric field gradients and quadrupole couplings", "method": {"name": "r²SCAN+U+rVV10 (U = 1.7 eV on Mn)", "program": "dft", "known_error": "These runs use the DFT code's usual PAW data, as the ground state did."}, "notes": ["The gradients are for atoms at rest. Vzz is the tensor's principal value of largest size. A coupling is the size of eQVzz/h, for the isotope's tabulated quadrupole moment Q (Stone, IAEA, INDC(NDS)-0833, 2021). A site's number counts its element's sites in the structure's order.", "Spin–orbit coupling is left out, which can move the gradients at and beside Au. In our tests it moved some heavy elements' by next to nothing, and Bi's in Bi₂Se₃ by over half.", "The gradients are those of the magnetic state, whose order, uneven filling of the orbitals or slight distortion can give a site a gradient or an asymmetry that the structure's symmetry forbids. Where it makes a site's atoms differ, the largest is given. An NQR line leaves out the hyperfine field of that order, which would split it.", "The remaining notes are on the crystal's structure and ground state.", "r²SCAN+U+rVV10 can choose the wrong magnetic order, or give one to a crystal that really has none."], "caution": "Some of these results are doubtful; see the notes after them.", "structure": {"cell": {"a": 11.549, "b": 7.099, "c": 10.576, "beta": 130.43}, "sites": [["Mn", "4i", 0.0848, 0, 0.3962], ["Au", "2a", 0, 0, 0], ["Br", "4i", 0.1792, 0, 0.6894], ["Br", "4i", 0.3428, 0, 0.4845], ["Br", "8j", -0.0249, 0.242, 0.1462]], "relaxed_in": "r²SCAN+U+rVV10 (U = 1.7 eV on Mn)", "starting_structure": "a calculated one from the Alexandria database"}, "values": {"sites": {"Mn": {"Vzz_1e21_V_per_m2": 5.03, "asymmetry": 0.38, "isotope": "55Mn", "quadrupole_coupling_size_MHz": 40.1, "highest_NQR_line_MHz": 11.7}, "Au": {"Vzz_1e21_V_per_m2": 4.03, "asymmetry": 0.08, "Vzz_axis": "at 85° to its shortest bond (to Br)", "isotope": "197Au", "quadrupole_coupling_size_MHz": 53.3, "highest_NQR_line_MHz": 26.7}, "Br1": {"Vzz_1e21_V_per_m2": -23.2, "asymmetry": 0.88, "isotope": "79Br", "quadrupole_coupling_size_MHz": 173, "highest_NQR_line_MHz": 97.2}, "Br2": {"Vzz_1e21_V_per_m2": 28.9, "asymmetry": 0.07, "isotope": "79Br", "quadrupole_coupling_size_MHz": 215, "highest_NQR_line_MHz": 108}, "Br3": {"Vzz_1e21_V_per_m2": 52.9, "asymmetry": 0.54, "isotope": "79Br", "quadrupole_coupling_size_MHz": 395, "highest_NQR_line_MHz": 207}}}, "ground_state": {"method": "r²SCAN+U+rVV10", "program": "dft", "energy_above_hull_meV_per_atom": 93, "magnetic_order": "ferromagnetic", "kind_of_order_is_decided_in_this_method": false}, "notes_on_the_results": {"notes": ["By Löwdin's projections in the DFT code, Au's d orbitals hold 9.38 electrons, and dxy + dx²−y² − (dxz + dyz)/2 − dz² is −0.49, with z along the axis of Vzz. These counts move charge from anions to cations, so they compare only between sites with like neighbours, and to about 0.03 electron. A positive imbalance makes Vzz more positive, but uneven p orbitals, which aren't counted, often outweigh it.", "The gradient at Au is less sure than the known error says. Those of linear gold(I) were 11 to 38% too small, and those of square-planar gold(III) up to 1.9 mm/s off, most of all where the measured one is near zero.", "At Mn, Br1, Br2 and Br3, a coarser mesh of k-points may change the gradient by up to a quarter, or by 0.04 × 10²¹ V/m² where it is small.", "Where the asymmetry is near 1, Vzz's sign and axis say little.", "The remaining notes are on the crystal's structure and ground state.", "The crystal's relaxation moved far from the starting structure.", "The magnetic order is undecided, since the lowest states are too close to rank with confidence.", "The electrons with a U may settle in several states, and this is the lowest that a search found in this cell.", "The crystal comes out as a metal with its U, which suits insulators: a U favours moments, and an order of charges or orbitals that would open a gap can be missed."]}, "run_times": {"this_property": ["r²SCAN+U+rVV10 single point with electric field gradients (11 atoms, 600 k-points, spin-polarised): 49 s on 16 vCPUs (Intel Xeon).", "r²SCAN+U+rVV10 single point with electric field gradients on a coarser k-mesh as a check (11 atoms, 288 k-points, spin-polarised): 51 s on 16 vCPUs (Intel Xeon).", "r²SCAN+U+rVV10 single point (11 atoms, 324 k-points, spin-polarised): 1.8 min on 16 vCPUs (Intel Xeon).", "Together these used 55 vCPU-minutes."]}}